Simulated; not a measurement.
{"formula": "Mn2CrGe", "space_group": "Fm-3m", "property": "magnetic ordering temperature, exchange couplings and magnons", "method": {"name": "r²SCAN linear response, with a classical Monte Carlo", "program": "The DFT code and UppASD 6.0.2"}, "notes": ["The spins are turned slightly, with all the electrons free to relax, and the energy is mapped on E = −Σ J e·e over pairs of unit vectors, so a positive J favours parallel spins.", "The model leaves out anisotropy, which can hold a collinear order against a small gain.", "The Curie–Weiss temperature is much rougher than an ordering temperature, and can have the wrong sign where couplings compete.", "A coupling's neighbours are the number of such pairs that an atom of its first site has, on average.", "The remaining notes are on the crystal's structure and ground state.", "r²SCAN puts the magnetic metals Cr, Fe and Co too low in energy beside many of their compounds, so one that has been made can seem unstable, most of all where that element is among its competing phases.", "r²SCAN can give a metal moments that are too large, or that the real one lacks, and can choose the wrong order.", "r²SCAN's large moments on Mn made several metals' volumes over 5% too large in our tests."], "caution": "Some of these results are doubtful; see the notes after them.", "values": {"curie_temperature_K": null, "mean_field_temperature_K": null, "curie_weiss_temperature_K": -1810, "model_keeps_the_order": false, "magnon_bandwidth_meV": null, "mean_spins_with_what_they_induce_μB": {"Mn": 3.78, "Cr": 3.58}, "chief_couplings": [{"pair": "Mn–Cr", "distance_Å": 2.67, "neighbours": 4, "spins": "opposed", "J_meV": -29.4}, {"pair": "Mn–Cr", "distance_Å": 5.11, "neighbours": 12, "spins": "opposed", "J_meV": -13.7}, {"pair": "Mn–Cr", "distance_Å": 8.01, "neighbours": 12, "spins": "opposed", "J_meV": 3.9}, {"pair": "Mn–Cr", "distance_Å": 8.01, "neighbours": 4, "spins": "opposed", "J_meV": 1.0}, {"pair": "Mn–Mn", "distance_Å": 3.08, "neighbours": 6, "spins": "parallel", "J_meV": -3.2}, {"pair": "Mn–Mn", "distance_Å": 4.36, "neighbours": 12, "spins": "parallel", "J_meV": -19.6}, {"pair": "Mn–Mn", "distance_Å": 5.34, "neighbours": 4, "spins": "parallel", "J_meV": 13.8}, {"pair": "Mn–Mn", "distance_Å": 5.34, "neighbours": 4, "spins": "parallel", "J_meV": -11.9}, {"pair": "Cr–Cr", "distance_Å": 6.16, "neighbours": 6, "spins": "parallel", "J_meV": 14.7}]}, "structure": {"cell": {"a": 6.163}, "sites": [["Mn", "8c", 0.25, 0.25, 0.25], ["Cr", "4a", 0, 0, 0], ["Ge", "4b", 0.5, 0.5, 0.5]], "relaxed_in": "r²SCAN", "starting_structure": "a calculated one from the Alexandria database"}, "ground_state": {"method": "r²SCAN", "program": "dft", "energy_above_hull_meV_per_atom": 68, "magnetic_order": "ferrimagnetic"}, "notes_on_the_results": {"notes": ["In this calculation it is a metal.", "All of one atom's couplings add up to: Mn +39.9, Cr +566 meV. In such a sum each counts as positive where it favours this order. The model fades them out between 12 and 24 Å, and each sum is of the faded ones, though the chief couplings are given whole. In the model, parallel spins lie 341 meV per spin above this order, with the structure held.", "Cooled in UppASD, the model ends in a spiral or canted state, 4.1 meV per spin below this order. That gain is 3.7% of the cooled state's energy. In that state the Mn–Mn pairs at 4.36 Å that are parallel in this order have a mean cosine of +0.53, and the Mn–Cr pairs at 5.11 Å that are opposed in this order have a mean cosine of −0.80.", "In a classical Monte Carlo (UppASD) the cooled state orders at 982 K, against 1180 K in mean field. Since that state isn't the collinear order that was calculated, neither of its temperatures is given as a value. Couplings from small turns may not hold so far from the calculated order, so they suggest only that turning some spins would lower it. In a ferrimagnet the Curie–Weiss temperature describes only the susceptibility far above the transition, and says little about the transition itself.", "The response is on a k-mesh of 1,728 points, with a smearing of 0.1 eV.", "A metal's distant couplings converge slowly. In our test on 142 metals of up to 16 atoms, by the force theorem, a k-mesh 1.5 times as fine, with the couplings faded out by 36 Å, changed the mean-field temperature by a median 1%. It changed those stiffnesses and magnon speeds that we would give as values by a median 3%, and one in ten by over 14%, and it reversed the order's stability against small turns in 9 of the metals."]}, "run_times": {"this_property": ["r²SCAN single point (4 atoms, 6×6×6 k-mesh, spin-polarised, light settings): 4 s on 4 vCPUs (Intel Xeon).", "r²SCAN single point with exchange couplings (4 atoms, 12×12×12 k-mesh, spin-polarised): 14 min on 4 vCPUs (Intel Xeon).", "UppASD, classical Heisenberg Monte Carlo temperature scan with the model's ground state (3 spins and 4,317 couplings per cell, supercells of some thousands of spins): 17 min on 4 vCPUs (Intel Xeon).", "Together these used 2.0 vCPU-hours."]}}